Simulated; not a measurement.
{"formula": "Co2GaAl", "space_group": "P4/mmm", "property": "altermagnetism and spin splitting", "method": {"name": "r²SCAN", "program": "The DFT code and BoltzTraP2 26.3.1", "known_error": "Its classing of a given order agreed with a second analysis for all 137 antiferromagnets in our tests, and r²SCAN overstated the largest splitting by 40% in the one metal that we set against photoemission (Yang et al., arXiv:2405.12575)."}, "notes": ["In the calculated order, spins are opposed in all of the Co–Co pairs at 2.81 Å and in none at 2.92 Å. The real crystal's pattern can be another.", "A mean splitting is over a k-mesh with points where symmetry allows no splitting, which in our tests made it typically 5% too low, and can hide most of a small one.", "The search can miss an order that alternates from cell to cell, which would be no altermagnet. In our tests on 166 altermagnets that such a search had put below all other sorts of order, a missed one cut that lead by over 25% in a quarter of them, and lay below the altermagnet in two.", "The remaining notes are on the crystal's structure and ground state.", "r²SCAN puts the magnetic metals Cr, Fe and Co too low in energy beside many of their compounds, so one that has been made can seem unstable, most of all where that element is among its competing phases.", "r²SCAN can give a metal moments that are too large, or that the real one lacks, and can choose the wrong order."], "caution": "Some of these results are doubtful; see the notes after them.", "values": {"is_altermagnet": true, "largest_spin_moment_within_a_sphere_μB": 0.71, "wave_type": "d", "mean_splitting_in_the_top_1_eV_of_filled_states_eV": 0.052, "mean_splitting_in_the_bottom_1_eV_of_empty_states_eV": 0.028, "largest_splitting_in_those_filled_states_eV": 0.226, "largest_spin_polarisation_of_a_current_percent": null, "is_clearly_below_other_sorts_of_order": false, "best_other_order_less_best_altermagnet_meV_per_magnetic_atom": 2.7}, "structure": {"cell": {"a": 3.973, "c": 2.919}, "sites": [["Co", "2e", 0, 0.5, 0.5], ["Ga", "1a", 0, 0, 0], ["Al", "1c", 0.5, 0.5, 0]], "relaxed_in": "r²SCAN", "starting_structure": "a calculated one from the Alexandria database"}, "ground_state": {"method": "r²SCAN", "program": "dft", "energy_above_hull_meV_per_atom": 2, "magnetic_order": "antiferromagnetic"}, "notes_on_the_results": {"notes": ["It is an altermagnet, of d-wave type. No translation or inversion takes one spin's atoms to the other's, but a fourfold rotation does. So the two spins' bands are split, with a sign that changes across two surfaces through Γ. Of the orders that were searched, the best that isn't an altermagnet lies within 4 meV per Co of it, which is too close to rank. That compares the best order of each sort on the structure and k-points of the search's rougher runs, and so leaves out what each gains by relaxing.", "The splittings leave out spin–orbit coupling, and are between each band and the same band of the other spin at its k-point. The largest splitting found in the top 1 eV of the filled states is 0.23 eV, between −1.19 and −0.96 eV from the Fermi level, at a point near k = (0.46, 0.18, 0.5). Bands are paired in order of energy, which understates a splitting where they cross. By BoltzTraP2, at 300 K and with one relaxation time for both spins, a current is polarised by 5% at most, which is less than the k-mesh resolves. Here k is in the reciprocal axes of the conventional cell."]}, "run_times": {"this_property": ["BoltzTraP2, band interpolation and Boltzmann transport for one spin (4 atoms, 4 bands, 678 irreducible k-points): 7 s on 16 vCPUs (AMD EPYC)."]}}